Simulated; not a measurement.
{"formula": "Ta6WRu5", "space_group": "Immm", "property": "electric field gradients and quadrupole couplings", "method": {"name": "r²SCAN", "program": "dft", "known_error": "In our tests on 74 crystals, 83 quadrupole couplings of various elements lay typically 10% from the measured ones, and within 25% four times in five, though small ones can be far off."}, "notes": ["The gradients are for atoms at rest. Vzz is the tensor's principal value of largest size. A coupling is the size of eQVzz/h, for the isotope's tabulated quadrupole moment Q (Stone, IAEA, INDC(NDS)-0833, 2021). A site's number counts its element's sites in the structure's order.", "Spin–orbit coupling is left out, which can move the gradients at and beside Ta and W. In our tests it moved some heavy elements' by next to nothing, and Bi's in Bi₂Se₃ by over half.", "We haven't compared a gradient at W with measurement, so the known error doesn't cover it."], "caution": "Some of these results are doubtful; see the notes after them.", "values": {"sites": {"Ta1": {"Vzz_1e21_V_per_m2": -6.4, "asymmetry": 0.26, "isotope": "181Ta", "quadrupole_coupling_size_MHz": 491, "highest_NQR_line_MHz": 104}, "Ta2": {"Vzz_1e21_V_per_m2": -4.77, "asymmetry": 0.07, "isotope": "181Ta", "quadrupole_coupling_size_MHz": 366, "highest_NQR_line_MHz": 78.4}, "W": {"Vzz_1e21_V_per_m2": 1.87, "asymmetry": 0.84}, "Ru1": {"Vzz_1e21_V_per_m2": -2.42, "asymmetry": 0.5, "Vzz_axis": "along b", "isotope": "101Ru", "quadrupole_coupling_size_MHz": 26.9, "highest_NQR_line_MHz": 7.72}, "Ru2": {"Vzz_1e21_V_per_m2": 3.63, "asymmetry": 0.02, "Vzz_axis": "along b", "isotope": "101Ru", "quadrupole_coupling_size_MHz": 40.3, "highest_NQR_line_MHz": 12.1}, "Ru3": {"Vzz_1e21_V_per_m2": 1.92, "asymmetry": 0.1, "Vzz_axis": "along b", "isotope": "101Ru", "quadrupole_coupling_size_MHz": 21.3, "highest_NQR_line_MHz": 6.39}}}, "structure": {"cell": {"a": 4.416, "b": 6.49, "c": 13.293}, "sites": [["Ta", "4g", 0, 0.2458, 0], ["Ta", "8l", 0, 0.2529, 0.3341], ["W", "2b", 0, 0.5, 0.5], ["Ru", "2c", 0.5, 0.5, 0], ["Ru", "4i", 0, 0, 0.1744], ["Ru", "4j", 0.5, 0, 0.3373]], "relaxed_in": "r²SCAN", "starting_structure": "a calculated one from the Alexandria database"}, "ground_state": {"method": "r²SCAN", "program": "dft", "energy_above_hull_meV_per_atom": 48, "magnetic_order": "none"}, "notes_on_the_results": {"notes": ["By Löwdin's projections, Ru1's d orbitals hold 7.30 electrons, and dxy + dx²−y² − (dxz + dyz)/2 − dz² is 0.00, with z along the axis of Vzz; Ru2's d orbitals hold 7.32 electrons, and dxy + dx²−y² − (dxz + dyz)/2 − dz² is −0.05, with z along the axis of Vzz; Ru3's d orbitals hold 7.34 electrons, and dxy + dx²−y² − (dxz + dyz)/2 − dz² is −0.05, with z along the axis of Vzz. These counts move charge from anions to cations, so they compare only between sites with like neighbours, and to about 0.03 electron. A positive imbalance makes Vzz more positive, but uneven p orbitals, which aren't counted, often outweigh it.", "At Ta1, Ta2 and W, a coarser mesh of k-points may change the gradient by up to a quarter, or by 0.04 × 10²¹ V/m² where it is small.", "Where the asymmetry is near 1, Vzz's sign and axis say little."]}, "run_times": {"this_property": ["r²SCAN single point with electric field gradients, 2 runs (12 atoms): 15 s (960 k-points) and 15 s (480 k-points) on 16 vCPUs (AMD EPYC).", "r²SCAN single point (12 atoms, 480 k-points): 18 s on 16 vCPUs (AMD EPYC).", "Together these used 13 vCPU-minutes."]}}